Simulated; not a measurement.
{"formula": "CaIrAl5", "space_group": "P4/mmm", "property": "plasma frequency and Fermi velocity", "method": {"name": "r²SCAN", "program": "The DFT code and BoltzTraP2 26.3.1", "known_error": "In our tests on 28 metals, its plasma frequencies missed the measured ones by 13% in the median and were mostly too high, most of all in the magnets Fe and FeSn, at 1.7 and 2.6 times the measured."}, "notes": ["BoltzTraP2 interpolated the bands from 165 irreducible k-points. The sums over the Fermi surface are at 300 K, without spin–orbit coupling. The plasma frequency is Drude's, unscreened. All electrons are taken to have one mean free path λ, which isn't calculated. Correlations that make electrons heavier are left out."], "values": {"plasma_frequency_eV": 4.5, "rms_fermi_velocity_1e5_m_per_s": 7.07, "resistivity_times_mean_free_path_1e-16_ohm_m2": 17.8, "lowest_plasma_frequency_eV": 3.9, "highest_plasma_frequency_eV": 4.78, "resistivity_times_mean_free_path_along_best_axis_1e-16_ohm_m2": 15.5, "resistivity_times_mean_free_path_along_worst_axis_1e-16_ohm_m2": 25.0}, "structure": {"cell": {"a": 4.307, "c": 6.855}, "sites": [["Ca", "1a", 0, 0, 0], ["Ir", "1b", 0, 0, 0.5], ["Al", "1c", 0.5, 0.5, 0], ["Al", "4i", 0, 0.5, 0.3051]], "relaxed_in": "r²SCAN", "starting_structure": "a calculated one from the Alexandria database"}, "ground_state": {"method": "r²SCAN", "program": "dft", "energy_above_hull_meV_per_atom": 72, "magnetic_order": "none"}, "notes_on_the_results": {"notes": ["The plasma frequency is 4.78 eV in the ab plane and 3.90 along c, with a root mean square of 4.50. On their own k-mesh, these sums have 0.28 states per eV and atom at the Fermi level.", "The resistivity times λ is 15.5 × 10⁻¹⁶ Ω m² in the ab plane and 25.0 along c, with a harmonic mean of 17.8."]}, "run_times": {"this_property": ["r²SCAN single point with band energies, 2 runs (7 atoms, 384 k-points): 9 s (bands at 165 k-points) and 10 s (bands at 72 k-points) on 4 vCPUs (AMD EPYC).", "r²SCAN single point with band energies (7 atoms, 384 k-points, bands at 320 k-points): 10 s on 16 vCPUs (AMD EPYC).", "BoltzTraP2, band interpolation and Boltzmann transport, 2 runs (7 atoms, 4 bands): 8 s (165 irreducible k-points) and 10 s (72 irreducible k-points) on 4 vCPUs (AMD EPYC).", "Together these used 5.1 vCPU-minutes."]}}